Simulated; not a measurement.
{"formula": "ZnSe", "space_group": "R3m", "property": "band gap", "method": {"name": "HSE06, without phonons or spin–orbit coupling, but for the values that name the coupling", "program": "dft", "known_error": "In our tests on 150 semiconductors to which it gave 1 to 4 eV, HSE06 missed the measured gap by 0.3 eV on average, and was up to about 1 eV too narrow in ionic ones."}, "notes": ["The change that spin–orbit coupling makes to the gap is from HSE06 made self-consistent with it.", "In our tests on 16 gaps under 4 eV, HSE06 with the coupling was 0.2 eV narrower than measured on average, and it can be 1 eV narrower in an ionic crystal."], "values": {"band_gap_eV": 2.44, "gap_type": "direct", "valence_top_at": "Γ", "conduction_bottom_at": "Γ", "least_direct_gap_eV": 2.44, "band_gap_with_spin_orbit_eV": 2.29, "least_direct_gap_with_spin_orbit_eV": 2.29}, "measured": ["Measured on ZnSe (zincblende, F-43m): band gap 2.67 eV.", "Measured on ZnSe (zincblende, F-43m): band gap 2.7 eV (298 K).", "Measured on ZnSe (F-43m): band gap 2.71 eV (298 K).", "Measured on ZnSe (F-43m): band gap 2.69 eV.", "Measured on ZnSe (phase not stated): band gap 2.7 eV (300 K, direct; zincblende and wurtzite not distinguished).", "Measured on ZnSe (F-43m): band gap 2.7 eV (bulk)."], "structure": {"cell": {"a": 4.003, "c": 39.346}, "sites": [["Zn", "3a", 0, 0, 0], ["Zn", "3a", 0, 0, 0.1668], ["Zn", "3a", 0, 0, 0.4166], ["Zn", "3a", 0, 0, 0.5835], ["Se", "3a", 0, 0, 0.0624], ["Se", "3a", 0, 0, 0.2293], ["Se", "3a", 0, 0, 0.4791], ["Se", "3a", 0, 0, 0.6459]], "relaxed_in": "r²SCAN", "starting_structure": "a calculated one from the Alexandria database"}, "ground_state": {"method": "r²SCAN", "program": "dft", "energy_above_hull_meV_per_atom": 0, "band_gap_eV": 1.89, "magnetic_order": "none"}, "run_times": {"this_property": ["HSE06 single point with band energies (8 atoms, 64 k-points, bands at 1 k-point): 16 s on 16 vCPUs (AMD EPYC).", "r²SCAN+SOC single point with band energies (8 atoms, 49 k-points, with a search for the band edges over many further k-points): 8 s on 16 vCPUs (AMD EPYC).", "HSE06+SOC single point (8 atoms, 64 k-points): 84 s on 16 vCPUs (AMD EPYC).", "Together these used 29 vCPU-minutes."]}}